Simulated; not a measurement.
{"formula": "Cu2InVS4", "space_group": "Ama2", "property": "refractive index and optical absorption", "method": {"name": "r²SCAN by independent particles, moved to HSE06's gap, without excitons, local fields, phonons or spin–orbit coupling", "program": "dft", "known_error": "In our tests on 54 crystals with direct gaps over 1.2 eV, it missed the refractive index measured below the gap by 3% on average, while Abbe numbers were about a quarter too high, and absorption near the edge was often only half the measured."}, "notes": ["The onsets share the error of HSE06's gap. In our tests on nine compounds of Cu with an early transition metal, HSE06 was usually too wide, by 0.3 eV on average, and in two such oxides of Ag it was within 0.25.", "Coordinates of k are in the reciprocal axes of the conventional cell.", "The remaining notes are on the crystal's structure and ground state.", "r²SCAN puts Cu's and Ag's filled d levels too high, so such a compound's gap is typically 0.6 to 1.1 eV too narrow, and can close."], "values": {"refractive_index_at_long_wavelengths": 2.73, "electronic_permittivity": 7.45, "refractive_index_at_589_nm": 3.31, "refractive_index_at_589_nm_by_polarisation": {"along a": 3.31, "along b": 3.33, "along c": 3.3}, "birefringence_at_long_wavelengths": 0.053, "birefringence_at_589_nm": 0.03, "abbe_number": null, "onset_of_direct_absorption_at_1_per_μm_eV": 2.15, "onset_above_band_gap_eV": 0.08, "onset_of_direct_absorption_at_10_per_μm_eV": 2.44, "direct_absorption_at_589_nm_per_μm": 0, "efficiency_of_an_ideal_solar_cell_0.5_μm_thick_by_direct_absorption_percent": 18.6}, "structure": {"cell": {"a": 7.333, "b": 18.231, "c": 5.378}, "sites": [["Cu", "4a", 0, 0, 0], ["Cu", "4b", 0.25, 0.1075, 0.4869], ["In", "4b", 0.25, 0.316, 0.3644], ["V", "4b", 0.25, 0.1075, 0.9862], ["S", "4b", 0.25, 0.0081, 0.749], ["S", "4b", 0.25, 0.2039, 0.7567], ["S", "8c", 0.006, 0.1066, 0.2208]], "relaxed_in": "r²SCAN", "starting_structure": "a calculated one from the Open Quantum Materials Database"}, "ground_state": {"method": "r²SCAN", "program": "dft", "energy_above_hull_meV_per_atom": 113, "magnetic_order": "none"}, "notes_on_the_results": {"notes": ["Every transition is moved up by 0.78 eV, which makes the least direct gap 2.15 eV, as in HSE06. The band gap in HSE06 is 2.07 eV, and without phonons nothing is absorbed between the two.", "The transition across r²SCAN's least direct gap, at the zone-boundary point k = (0, 0.5, 0.5), is weak: its Kane energy 2|p|²/m is 0.08 eV, as a mean over polarisations (0.24 along a, 0.00 along b and 0.00 along c). The first transition at that point whose mean Kane energy is 1 eV or more lies 1.88 eV higher.", "The polarisations' onsets lie close together: their spread, from where one reaches 1 per μm to where all do, is 0.01 eV.", "Up to 9 eV, the mean ε₂, smoothed by 0.1 eV, has 5 peaks, of which the lowest in energy and the most prominent are 6.3 at 2.8 eV, 8.9 at 3.4 eV, 6.8 at 5.6 eV and 5.1 at 7.5 eV.", "The mean index rises by 0.4603 from 656 to 486 nm, for an Abbe number of 5.0, which doesn't count, since the crystal absorbs at or near those wavelengths.", "Sunlight (AM1.5G) offers 13.0 mA/cm² above the band gap of 2.07 eV, of which a film 500 nm thick on a mirror, with no reflection at its front, absorbs 11.4 by direct transitions. With only the radiative loss of a perfect absorber with that gap, a film's efficiency would be 18.6%."]}, "run_times": {"this_property": ["HSE06 single point with band energies (16 atoms, 48 k-points, bands at 2 k-points): 44 s on 16 vCPUs (AMD EPYC).", "r²SCAN single point with independent-particle optics (16 atoms, 48 k-points, 166 bands, k·p interpolation between the k-points): 1.8 min on 4 vCPUs (AMD EPYC).", "r²SCAN single point with independent-particle optics (16 atoms, 48 k-points, 1 k-point for the optics, 34 empty bands): 47 s on 4 vCPUs (AMD EPYC).", "Together these used 22 vCPU-minutes."]}}